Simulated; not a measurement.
{"material": "amorphous SiO₂/largely crystalline HfO₂ with an oxide layer of 50% Nb and 50% Zr, at 10.9×10¹⁴ cations/cm²", "family": "thinner and thicker dipole layers between amorphous silica and largely crystalline hafnia", "design": {"dopant": "Zr", "codopant": "Nb", "share": 50, "cations": 12}, "added_cations_1e14_per_cm2": {"Nb": 5.44, "Zr": 5.44}, "method": "Learned potentials made this structure. NEP89 quenched the two films, and PET-MAD relaxed them, and then, with every mass set to 25 u, melted the middle of the stack at 5000 K, held it at 3200 K for 4.5 ps, cooled it to 1400 K in 9 ps and then to 100 K, and relaxed it. r²SCAN at 500 eV (PAW, Γ point, dipole correction) then relaxed it for up to 12 steps, towards 0.12 eV/Å. Atoms tagged 0 stayed where the potentials put them, and those tagged 2 moved as one body. The undoped stacks' and crystalline oxides' values were calculated beforehand in the DFT code, with the same PAW files. A threshold shift is the vacuum step of a blank, which is the same stack with a layer of HfO₂, less this stack's. The blank's layer has as many cations as this one. What HSE06 adds to the blank is taken from a blank with eight. No cell was tested for whether bonds still join the silica to the hafnia.", "check_against_measurements": "At this dose the method failed its check. With La, Al and Y, mean shifts from the blank were 0.37 V off, where predicting no shift gives 0.29, though the three came out in the measured order. From the stack with no layer, which wasn't the check's zero, they were 0.20 V off. The measured values were interpolated or scaled from other doses, and the other elements and quantities are unchecked at this one. No measured shift was compared for Nb. No measured shift was compared for Zr.", "limits": "There is no silicon channel, gate metal or fixed charge, and the layer was put at the interface by hand. The potentials have no explicit long-range electrostatics. PET-MAD's energies favour large dipoles more than r²SCAN's do, so it probably exaggerates differences between layers. The slab's free faces can set its gap. The melt's height is fixed by an assumed volume for each oxide, which the added thickness mostly repeats.", "note": "This is one small glass. Its step scatters from glass to glass by 0.6 to 1.2 V, depending on the layer, so only the mean of many is a prediction. A state's shares are as the DFT code divides it among the atoms, and another division would give other shares.", "zero_of_the_shifts": "The blank only adds HfO₂ to HfO₂, which should shift nothing, yet its vacuum step lies 0.41 ± 0.05 V from that of the stack with no layer, for an unknown cause. So the zero of these shifts is unsure by about that much, and those from the blank were mostly more negative than the measured ones. This layer's mean shift is negative from the blank and positive from the stack with no layer, so the calculation doesn't show which way it moves a threshold.", "threshold_shift_of_all_cells_V": {"mean": -0.252, "standard_error": 0.07, "cells": 127, "mean_from_the_stack_with_no_layer": 0.148}, "r2SCAN": {"vacuum_step_hafnia_less_silica_eV": -2.091, "slab_gap_eV": 3.093, "highest_filled_state_shares": {"O": 0.94, "Si": 0.01, "Hf": 0.0, "Zr": 0.03, "Nb": 0.01}, "lowest_empty_state_shares": {"O": 0.33, "Si": 0.0, "Hf": 0.05, "Zr": 0.02, "Nb": 0.6}, "threshold_shift_V": 0.297, "largest_force_left_eV_per_angstrom": 0.288, "dopants": {"Nb": {"effective_coordination_number": 4.67, "oxygen_bond_angstrom": 1.919, "share_of_its_oxygens_on_Si": 0.19, "share_of_its_oxygens_on_Hf": 0.42}, "Zr": {"effective_coordination_number": 5.27, "oxygen_bond_angstrom": 2.082, "share_of_its_oxygens_on_Si": 0.3, "share_of_its_oxygens_on_Hf": 0.33}}, "Si_O_Si_bridges": 42, "oxygens_on_one_Si": 12, "O_O_bonds": 0}, "structure_from_the_learned_potentials": {"cell_angstrom": [10.5, 10.5, 32.0], "elements": "O O O O O O O O O O Si O O Si O Si O Si Si Si O O Si O Si Si O O O O O O O O O Si Si Si Si O O O O Si Si Si Si O O O O O O Si O Si Si Si O Si Si O O O Si O O O O O O O O O Hf O O Hf O O O O Hf Hf O Hf Hf O O O O O O O Hf Hf Hf O O O Hf O O O O Hf O O O O O Hf Hf O O O O Hf O O O Hf Hf O O Hf Hf O O O Hf O Hf O O Hf Hf O Hf O Hf O O O O O Zr O O O O O O Nb O Zr Nb O Zr Nb O O Nb Nb Zr O O O O Zr O O O Zr O O O O O Nb O O O", "tags": "111111010110011001101100110001111110100000001100101011010100010101000000212212122222111121121111122112211112221212222211212122112222211111212211111111111111111111111111111111111111111", "positions_angstrom": [[0.46, 2.839, 17.98], [3.347, 5.987, 13.475], [9.54, 10.129, 11.272], [1.637, 10.382, 10.626], [1.961, 3.675, 11.986], [0.085, 5.018, 13.595], [4.453, 9.65, 7.251], [7.597, 8.697, 12.693], [8.537, 1.467, 6.802], [9.278, 6.363, 11.691], [2.922, 6.914, 12.202], [7.376, 3.233, 5.49], [0.946, 4.693, 7.491], [2.307, 10.065, 12.138], [5.96, 0.134, 11.144], [6.876, 3.673, 9.413], [5.668, 2.308, 7.014], [6.223, 9.224, 11.895], [0.893, 3.144, 10.932], [7.638, 4.477, 6.53], [7.549, 4.698, 10.471], [6.963, 2.122, 9.892], [7.037, 1.801, 6.275], [3.736, 7.984, 9.31], [10.194, 1.146, 15.084], [0.046, 10.274, 10.001], [4.227, 7.091, 6.903], [0.634, 2.072, 7.083], [2.06, 8.692, 7.385], [1.34, 6.657, 11.924], [3.868, 3.13, 13.897], [4.024, 6.342, 11.113], [0.227, 1.821, 11.642], [0.961, 10.172, 13.064], [6.366, 3.072, 19.821], [10.15, 5.696, 7.515], [10.485, 6.409, 12.804], [1.544, 3.213, 7.821], [5.978, 0.838, 9.662], [6.539, 0.26, 5.898], [0.088, 8.867, 9.217], [5.784, 6.479, 8.88], [7.687, 3.846, 8.028], [4.573, 2.698, 8.14], [6.6, 7.792, 13.683], [4.911, 7.178, 10.05], [0.469, 8.68, 7.635], [9.09, 5.178, 6.39], [5.982, 8.141, 10.729], [5.279, 3.87, 9.055], [5.087, 5.687, 15.824], [10.352, 9.984, 6.859], [3.349, 0.634, 12.876], [10.197, 0.525, 12.441], [9.738, 0.863, 8.99], [4.055, 1.491, 14.109], [5.798, 6.813, 7.273], [9.094, 5.268, 10.497], [4.536, 1.378, 9.096], [9.944, 0.983, 7.389], [3.575, 8.362, 7.721], [10.367, 7.553, 14.016], [6.461, 5.6, 6.444], [0.416, 10.3, 15.658], [6.073, 9.755, 7.114], [10.078, 4.051, 10.788], [9.519, 5.755, 9.008], [6.605, 8.215, 6.962], [3.15, 3.108, 7.48], [6.627, 10.364, 8.53], [1.504, 2.949, 9.408], [10.481, 7.232, 7.118], [4.508, 1.322, 24.693], [7.066, 8.617, 17.619], [1.006, 8.043, 26.083], [1.004, 9.297, 24.5], [9.644, 7.934, 22.384], [6.255, 5.459, 24.982], [0.012, 8.072, 17.25], [1.008, 6.572, 24.695], [6.254, 4.084, 26.453], [8.002, 9.299, 24.5], [9.756, 5.46, 24.983], [4.508, 2.792, 26.084], [4.315, 7.556, 20.503], [1.064, 3.864, 22.399], [9.827, 1.296, 21.38], [9.702, 5.31, 22.765], [8.005, 6.575, 24.692], [2.438, 9.123, 18.62], [2.599, 10.459, 22.853], [1.009, 4.046, 24.503], [6.963, 7.638, 15.244], [4.144, 10.181, 20.759], [0.564, 8.994, 19.037], [1.049, 9.042, 22.414], [4.38, 9.009, 18.946], [2.758, 1.644, 26.51], [2.755, 4.085, 26.461], [7.632, 2.103, 21.933], [8.054, 3.98, 22.36], [9.751, 1.646, 26.51], [2.758, 6.896, 26.51], [2.356, 5.862, 18.743], [9.15, 2.547, 19.891], [4.636, 8.849, 22.275], [2.691, 2.673, 22.766], [6.255, 9.336, 26.458], [8.006, 1.327, 24.684], [4.506, 6.574, 24.691], [9.851, 10.452, 22.936], [9.753, 0.209, 24.983], [4.356, 3.844, 22.367], [6.254, 6.893, 26.51], [9.756, 6.895, 26.509], [4.512, 9.298, 24.498], [4.503, 4.047, 24.502], [2.755, 0.21, 24.983], [9.785, 0.049, 18.531], [3.278, 3.729, 17.521], [1.005, 1.322, 24.7], [2.849, 1.225, 21.246], [4.507, 8.043, 26.082], [9.878, 2.792, 22.702], [2.756, 9.336, 26.452], [8.006, 2.793, 26.079], [6.393, 1.1, 20.74], [5.652, 5.373, 18.37], [8.006, 4.051, 24.497], [6.26, 1.642, 26.507], [8.005, 8.044, 26.084], [9.754, 4.087, 26.454], [6.258, 0.207, 24.982], [2.743, 5.282, 22.81], [6.208, 4.716, 22.739], [9.771, 6.485, 20.986], [7.886, 9.086, 22.464], [8.002, 3.357, 17.554], [1.006, 2.795, 26.087], [2.768, 7.905, 22.486], [2.757, 5.457, 24.987], [9.751, 9.337, 26.455], [6.381, 7.845, 22.438], [4.754, 2.043, 21.559], [3.336, 1.26, 15.615], [5.575, 2.542, 16.868], [5.105, 4.943, 13.986], [8.946, 1.53, 16.09], [0.893, 10.332, 20.796], [1.018, 7.662, 20.618], [6.32, 9.399, 20.026], [6.272, 6.292, 13.167], [7.41, 0.874, 18.714], [9.317, 2.019, 18.147], [0.814, 5.091, 20.722], [2.744, 6.399, 20.883], [3.954, 1.816, 17.339], [6.216, 10.416, 22.706], [1.679, 3.94, 14.016], [7.898, 9.546, 18.969], [4.654, 7.573, 17.553], [5.337, 8.797, 13.239], [0.666, 8.389, 15.561], [7.13, 4.458, 18.909], [2.028, 3.737, 19.116], [8.183, 5.18, 20.522], [6.765, 3.782, 14.448], [9.286, 0.856, 13.728], [8.33, 10.388, 20.912], [3.241, 5.911, 16.913], [4.719, 0.235, 17.969], [0.724, 2.331, 14.767], [5.639, 1.189, 14.368], [6.958, 2.234, 15.474], [2.091, 5.038, 15.647], [7.903, 6.015, 17.588], [9.133, 8.083, 19.671], [3.479, 4.411, 20.604], [1.14, 2.444, 20.831], [6.436, 6.859, 16.935], [3.018, 1.86, 19.168], [2.945, 8.574, 12.195], [2.315, 7.756, 15.827]]}, "structure_after_r2SCAN": {"cell_angstrom": [10.5, 10.5, 32.0], "elements": "O O O O O O O O O O Si O O Si O Si O Si Si Si O O Si O Si Si O O O O O O O O O Si Si Si Si O O O O Si Si Si Si O O O O O O Si O Si Si Si O Si Si O O O Si O O O O O O O O O Hf O O Hf O O O O Hf Hf O Hf Hf O O O O O O O Hf Hf Hf O O O Hf O O O O Hf O O O O O Hf Hf O O O O Hf O O O Hf Hf O O Hf Hf O O O Hf O Hf O O Hf Hf O Hf O Hf O O O O O Zr O O O O O O Nb O Zr Nb O Zr Nb O O Nb Nb Zr O O O O Zr O O O Zr O O O O O Nb O O O", "tags": "111111010110011001101100110001111110100000001100101011010100010101000000212212122222111121121111122112211112221212222211212122112222211111212211111111111111111111111111111111111111111", "positions_angstrom": [[-0.151, 3.255, 17.788], [3.07, 5.973, 13.38], [9.479, 10.155, 11.244], [1.575, 10.371, 10.663], [1.869, 3.819, 11.918], [-0.089, 5.199, 13.502], [4.453, 9.65, 7.251], [7.533, 8.678, 12.676], [8.537, 1.467, 6.802], [9.15, 6.451, 11.578], [2.776, 6.948, 12.113], [7.376, 3.233, 5.49], [0.946, 4.693, 7.491], [2.193, 10.063, 12.179], [5.941, 0.155, 11.148], [6.876, 3.673, 9.413], [5.668, 2.308, 7.014], [6.177, 9.238, 11.879], [0.837, 3.174, 10.898], [7.638, 4.477, 6.53], [7.498, 4.716, 10.466], [6.967, 2.122, 9.888], [7.037, 1.801, 6.275], [3.736, 7.984, 9.31], [9.933, 1.408, 14.979], [0.012, 10.268, 9.993], [4.227, 7.091, 6.903], [0.634, 2.072, 7.083], [2.06, 8.692, 7.385], [1.189, 6.788, 11.784], [3.606, 3.191, 13.937], [3.956, 6.37, 11.108], [0.256, 1.829, 11.641], [0.827, 10.145, 13.104], [5.55, 3.153, 19.471], [10.15, 5.696, 7.515], [10.335, 6.573, 12.688], [1.544, 3.213, 7.821], [5.978, 0.838, 9.662], [6.539, 0.26, 5.898], [0.088, 8.867, 9.217], [5.784, 6.479, 8.88], [7.687, 3.846, 8.028], [4.573, 2.698, 8.14], [6.497, 7.796, 13.637], [4.893, 7.165, 10.046], [0.469, 8.68, 7.635], [9.09, 5.178, 6.39], [5.94, 8.15, 10.724], [5.279, 3.87, 9.055], [4.735, 5.995, 15.677], [10.352, 9.984, 6.859], [3.152, 0.679, 12.931], [10.124, 0.56, 12.407], [9.738, 0.863, 8.99], [3.746, 1.564, 14.192], [5.798, 6.813, 7.273], [9.037, 5.276, 10.468], [4.536, 1.378, 9.096], [9.944, 0.983, 7.389], [3.575, 8.362, 7.721], [10.163, 7.737, 13.854], [6.461, 5.6, 6.444], [0.107, 10.593, 15.662], [6.073, 9.755, 7.114], [9.98, 4.025, 10.773], [9.519, 5.755, 9.008], [6.605, 8.215, 6.962], [3.15, 3.108, 7.48], [6.627, 10.364, 8.53], [1.504, 2.949, 9.408], [10.481, 7.232, 7.118], [3.616, 1.646, 24.506], [6.579, 8.915, 17.351], [0.114, 8.367, 25.896], [0.111, 9.621, 24.312], [8.752, 8.262, 22.099], [5.362, 5.783, 24.795], [-0.459, 8.324, 17.016], [0.116, 6.896, 24.508], [5.362, 4.408, 26.266], [7.11, 9.623, 24.313], [8.863, 5.784, 24.796], [3.615, 3.116, 25.897], [3.513, 7.94, 20.366], [0.173, 4.213, 22.204], [8.967, 1.643, 21.17], [8.867, 5.641, 22.55], [7.113, 6.899, 24.505], [1.8, 9.564, 18.47], [1.775, 10.744, 22.692], [0.116, 4.37, 24.316], [6.839, 7.645, 15.2], [3.451, 10.535, 20.672], [-0.09, 9.265, 18.777], [0.184, 9.347, 22.22], [3.717, 9.313, 18.827], [1.865, 1.968, 26.323], [1.863, 4.409, 26.274], [6.725, 2.459, 21.68], [7.176, 4.281, 22.187], [8.858, 1.969, 26.323], [1.865, 7.22, 26.323], [1.732, 6.227, 18.589], [8.331, 2.844, 19.627], [3.757, 9.174, 22.173], [1.802, 2.995, 22.583], [5.363, 9.66, 26.271], [7.114, 1.651, 24.497], [3.613, 6.898, 24.504], [8.923, 10.77, 22.727], [8.861, 0.533, 24.796], [3.49, 4.167, 22.22], [5.362, 7.217, 26.322], [8.863, 7.219, 26.322], [3.619, 9.622, 24.311], [3.61, 4.371, 24.314], [1.863, 0.534, 24.796], [9.251, 0.408, 18.414], [2.751, 4.022, 17.56], [0.112, 1.646, 24.512], [1.972, 1.542, 21.092], [3.615, 8.367, 25.895], [8.993, 3.114, 22.509], [1.864, 9.66, 26.264], [7.113, 3.117, 25.892], [5.388, 1.329, 20.558], [4.974, 5.565, 18.168], [7.113, 4.375, 24.31], [5.368, 1.966, 26.32], [7.112, 8.368, 25.897], [8.862, 4.411, 26.267], [5.366, 0.531, 24.795], [1.851, 5.602, 22.641], [5.331, 5.051, 22.575], [8.925, 6.798, 20.712], [7.03, 9.454, 22.246], [7.41, 3.628, 17.317], [0.113, 3.119, 25.9], [1.9, 8.213, 22.327], [1.864, 5.781, 24.8], [8.858, 9.66, 26.268], [5.522, 8.208, 22.295], [3.898, 2.392, 21.424], [2.941, 1.356, 15.672], [4.948, 2.915, 16.747], [4.869, 5.026, 13.943], [8.645, 1.872, 15.89], [0.114, 10.676, 20.681], [0.227, 7.991, 20.432], [5.648, 9.692, 19.732], [6.108, 6.313, 13.127], [6.939, 1.105, 17.9], [8.775, 2.309, 17.917], [0.01, 5.442, 20.5], [1.936, 6.739, 20.717], [3.4, 2.153, 17.349], [5.374, 10.759, 22.528], [1.507, 4.139, 13.916], [7.261, 9.941, 18.689], [4.218, 7.903, 17.464], [5.272, 8.847, 13.214], [0.359, 8.679, 15.377], [6.412, 4.582, 18.706], [1.318, 4.084, 18.98], [7.344, 5.399, 20.346], [6.401, 3.802, 14.437], [9.145, 0.955, 13.61], [7.473, 10.79, 20.624], [2.893, 6.138, 16.886], [4.252, 0.772, 18.307], [0.5, 2.551, 14.672], [5.294, 1.192, 14.52], [6.528, 2.333, 15.605], [1.877, 5.245, 15.556], [7.327, 6.259, 17.703], [8.444, 8.42, 19.39], [2.723, 4.787, 20.472], [0.282, 2.799, 20.656], [5.989, 7.122, 16.835], [2.221, 2.192, 19.092], [2.87, 8.595, 12.229], [1.959, 8.012, 15.76]]}, "run_times": ["melt and quench of 2 cells with the learned potential PET-MAD, 64 runs (183 atoms): 2,606 to 5,944 s each on 4 vCPUs (AMD EPYC, Intel Xeon).", "r²SCAN relaxation, 127 runs (183 atoms): 111 to 763 s each on 16 vCPUs (AMD EPYC, Intel Xeon).", "HSE06 single point, 4 runs (183 atoms): 611 to 882 s each on 16 vCPUs (AMD EPYC, Intel Xeon)."]}